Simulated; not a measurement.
{"formula": "NbWSe4", "space_group": "P-6m2", "property": "electric field gradients and quadrupole couplings", "method": {"name": "r²SCAN+rVV10", "program": "dft", "known_error": "In our tests on 74 crystals, none a known magnet or with a U, 83 quadrupole couplings lay typically 10% from the measured ones, but small ones can be far off, and in four salts with nearly degenerate d orbitals Fe's Mössbauer splittings were mostly 1.6 to 3 times too large."}, "notes": ["The gradients are for atoms at rest. Vzz is the tensor's principal value of largest size. A coupling is the size of eQVzz/h, for the isotope's tabulated quadrupole moment Q (Stone, IAEA, INDC(NDS)-0833, 2021). A site's number counts its element's sites in the structure's order.", "Spin–orbit coupling is left out, which can move the gradients at and beside W. In our tests it moved some heavy elements' by next to nothing, and Bi's in Bi₂Se₃ by over half.", "We haven't compared a gradient at W with measurement, so the known error doesn't cover it.", "The remaining notes are on the crystal's structure and ground state.", "r²SCAN+rVV10 can give a metal moments that are too large, or that the real one lacks, and can choose the wrong order."], "caution": "Some of these results are doubtful; see the notes after them.", "structure": {"cell": {"a": 3.38, "c": 13.05}, "sites": [["Nb", "1a", 0, 0, 0], ["W", "1d", "1/3", "2/3", 0.5], ["Se", "2g", 0, 0, 0.3746], ["Se", "2h", "1/3", "2/3", 0.1301]], "relaxed_in": "r²SCAN+rVV10", "starting_structure": "a calculated one from the Materials Project"}, "values": {"sites": {"Nb": {"Vzz_1e21_V_per_m2": -7.57, "asymmetry": 0.03, "Vzz_axis": "along c", "isotope": "93Nb", "quadrupole_coupling_size_MHz": 58.5, "highest_NQR_line_MHz": 9.76}, "W": {"Vzz_1e21_V_per_m2": -19.2, "asymmetry": 0.0}, "Se1": {"Vzz_1e21_V_per_m2": -9.52, "asymmetry": 0.0}, "Se2": {"Vzz_1e21_V_per_m2": -5.62, "asymmetry": 0.04}}}, "ground_state": {"method": "r²SCAN+rVV10", "program": "dft", "energy_above_hull_meV_per_atom": 18, "magnetic_order": "antiferromagnetic"}, "notes_on_the_results": {"notes": ["By Löwdin's projections, Nb's d orbitals hold 4.12 electrons, and dxy + dx²−y² − (dxz + dyz)/2 − dz² is −0.03, with z along the axis of Vzz. These counts move charge from anions to cations, so they compare only between sites with like neighbours, and to about 0.03 electron. A positive imbalance makes Vzz more positive, but uneven p orbitals, which aren't counted, often outweigh it.", "At W, Se1 and Se2, a coarser mesh of k-points may change the gradient by up to a quarter, or by 0.04 × 10²¹ V/m² where it is small.", "The gradients are those of the magnetic state, whose order, uneven filling of the orbitals or slight distortion can give a site a gradient or an asymmetry that the structure's symmetry forbids. Where it makes a site's atoms differ, the largest is given. Vzz runs from −5.62 to −5.16 at Se2. An NQR line leaves out the hyperfine field of that order, which would split it.", "The remaining notes are on the crystal's structure and ground state.", "In its magnetic order, a distortion shifts atoms by up to 0.01 Å, which is averaged out in the structure that is given.", "The ground state's bands, in r²SCAN+rVV10, touch or overlap only slightly, and that functional can close a real gap."]}, "run_times": {"this_property": ["r²SCAN+rVV10 single point with electric field gradients, 2 runs (24 atoms, spin-polarised): 2.4 min (180 k-points) and 4.5 min (400 k-points) on 16 vCPUs (AMD EPYC).", "r²SCAN+rVV10 single point (24 atoms, 256 k-points, spin-polarised): 3.9 min on 16 vCPUs (AMD EPYC).", "Together these used 2.9 vCPU-hours."]}}